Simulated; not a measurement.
{"formula": "MoCr2Si6", "space_group": "C222", "property": "electric field gradients and quadrupole couplings", "method": {"name": "r²SCAN", "program": "dft", "known_error": "In our tests on 74 crystals, 83 quadrupole couplings of various elements lay typically 10% from the measured ones, and within 25% four times in five, though small ones can be far off."}, "notes": ["The gradients are for atoms at rest. Vzz is the tensor's principal value of largest size. A coupling is the size of eQVzz/h, for the isotope's tabulated quadrupole moment Q (Stone, IAEA, INDC(NDS)-0833, 2021). A site's number counts its element's sites in the structure's order.", "The remaining notes are on the crystal's structure and ground state.", "r²SCAN puts the magnetic metals Cr, Fe and Co too low in energy beside many of their compounds, so one that has been made can seem unstable, most of all where that element is among its competing phases.", "In an intermetallic compound, boride, carbide or silicide of a transition metal, the gap in r²SCAN can be too wide as well as too narrow."], "caution": "Some of these results are doubtful; see the notes after them.", "values": {"sites": {"Mo": {"Vzz_1e21_V_per_m2": -4.76, "asymmetry": 0.78, "isotope": "95Mo", "quadrupole_coupling_size_MHz": 2.53, "highest_NQR_line_MHz": 0.695}, "Cr": {"Vzz_1e21_V_per_m2": -1.03, "asymmetry": 0.94, "Vzz_axis": "at 62° to its shortest bond (to Si)", "isotope": "53Cr", "quadrupole_coupling_size_MHz": 3.72, "highest_NQR_line_MHz": 2.12}, "Si1": {"Vzz_1e21_V_per_m2": 1.57, "asymmetry": 0.43}, "Si2": {"Vzz_1e21_V_per_m2": -1.65, "asymmetry": 0.28}}}, "structure": {"cell": {"a": 4.468, "b": 7.693, "c": 6.399}, "sites": [["Mo", "2a", 0, 0, 0], ["Cr", "4k", 0.25, 0.25, 0.6649], ["Si", "4g", 0, 0.3335, 0], ["Si", "8l", 0.2442, 0.4154, 0.3392]], "relaxed_in": "r²SCAN", "starting_structure": "a calculated one from the Alexandria database"}, "ground_state": {"method": "r²SCAN", "program": "dft", "energy_above_hull_meV_per_atom": 48, "magnetic_order": "none"}, "notes_on_the_results": {"notes": ["By Löwdin's projections, Cr's d orbitals hold 5.60 electrons, and dxy + dx²−y² − (dxz + dyz)/2 − dz² is +0.03, with z along the axis of Vzz. These counts move charge from anions to cations, so they compare only between sites with like neighbours, and to about 0.03 electron. A positive imbalance makes Vzz more positive, but uneven p orbitals, which aren't counted, often outweigh it.", "Where the asymmetry is near 1, Vzz's sign and axis say little."]}, "run_times": {"this_property": ["r²SCAN single point with electric field gradients (9 atoms, 360 k-points): 16 s on 4 vCPUs (AMD EPYC).", "r²SCAN single point (9 atoms, 360 k-points): 17 s on 4 vCPUs (AMD EPYC).", "Together these used 2.2 vCPU-minutes."]}}